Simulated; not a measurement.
{"formula": "MgAg4Ga3", "space_group": "C2/m", "property": "Bader charges", "method": {"name": "r²SCAN, with Bader's analysis of the density", "program": "our DFT code", "known_error": "In our tests on over 100 crystals, our DFT code's and VASP's mean charges of an element differed by 0.01 e in the median, and by about 0.3 e at most, in perchlorates, where our DFT code's match a calculation with all the electrons."}, "notes": ["Sites are numbered by element in the order of the structure's list, and are given only where an element's atoms differ by 0.05 e or more.", "A Bader charge is not an oxidation state: in a salt it's usually smaller, and in an alloy it also counts how the atoms share the space.", "Our own script averages the atoms' charges, and gives any maximum of the density on a bond between two like atoms of a non-metal or metalloid to those atoms.", "Electrons between the atoms, as in an electride, count as an atom's unless the density has a maximum there."], "values": {"mean_charges_e": {"Mg": 1.58, "Ag": -0.37, "Ga": -0.04}, "charges_of_unlike_sites_e": {"Ga1": -0.38, "Ga2": 0.13}, "mean_basin_volumes_Å3": {"Mg": 6.1, "Ag": 19.7, "Ga": 17.6}}, "structure": {"cell": {"a": 16.711, "b": 4.112, "c": 4.125, "beta": 103.91}, "sites": [["Mg", "2a", 0, 0, 0], ["Ag", "4i", 0.1264, 0, 0.6238], ["Ag", "4i", 0.3735, 0, 0.8758], ["Ga", "2d", 0, 0.5, 0.5], ["Ga", "4i", 0.2495, 0, 0.2497]], "relaxed_in": "r²SCAN", "starting_structure": "a calculated one from the Alexandria database"}, "ground_state": {"method": "r²SCAN", "program": "our DFT code", "energy_above_hull_meV_per_atom": 61, "magnetic_order": "none"}, "notes_on_the_results": {"notes": ["The remaining notes are on the crystal's structure and ground state.", "The crystal's structure is within 0.1 Å of space group I4/mmm."]}, "run_times": {"this_property": ["Our DFT code, r²SCAN single point with Bader charges (8 atoms, 720 k-points): 12 s on 16 vCPUs (AMD EPYC)."]}}